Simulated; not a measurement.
{"formula": "Ti5Si", "space_group": "R32", "property": "surface energy and work function", "of": {"face": "(0 1 -1 2)", "terminations": ["TiSi, with Ti at 1.10 Å beneath it as cut", "Ti, with Ti at 0.34 Å and Ti at 1.10 Å beneath it as cut"]}, "method": {"name": "r²SCAN on a slab", "program": "dft", "known_error": "In our r²SCAN tests, work functions were 0.2 eV too low on average and up to 0.7 (37 faces of 16 crystals), and five elements' mean surface energies within 21% of measurement; compounds' are untested."}, "notes": ["The surface stress is rough: in our test on one face of a metal, it went from 0.8 to 1.9 N/m with the mesh and the thickness.", "The cut breaks 33.8 Ti–Ti (2.67 to 3.45 Å) and 18.8 Ti–Si (2.70 to 2.91 Å) bonds per nm², for the two new faces together.", "The slab's two sides differ, so its energy and stress are their means, and any pair of numbers is in the order of the terminations.", "The slab is bare and stoichiometric. A learned potential (PET-OMat) chose its cut and starting positions, from which r²SCAN relaxed it, with its middle held. A reconstruction may have been missed, and no other thickness was tried."], "values": {"mean_surface_energy_J_per_m2": 2.17, "work_function_eV": [3.81, 3.68], "mean_tensile_surface_stress_averaged_over_directions_N_per_m": 2.0, "outer_atoms_move_out_from_slab_middle_A": [{"Si": -0.25, "Ti": -0.01}, {"Ti": -0.23}]}, "structure": {"cell": {"a": 5.033, "c": 13.266}, "sites": [["Ti", "6c", 0, 0, 0.1511], ["Ti", "9d", 0.6038, 0, 0], ["Si", "3b", 0, 0, 0.5]], "relaxed_in": "r²SCAN", "starting_structure": "a calculated one from the Materials Project", "slab": {"atoms": 24, "thickness_A": 14.6, "surface_cell": {"a": 5.03, "b": 5.29, "gamma": 90.0}}}, "ground_state": {"method": "r²SCAN", "program": "dft", "energy_above_hull_meV_per_atom": 53, "magnetic_order": "none"}, "notes_on_the_results": {"notes": ["Another cut of this face gives 2.18 J/m²."]}, "run_times": {"this_property": ["The learned potential PET-OMat, first guess at the structure, which DFT may not use (6 atoms): 7 s on 4 vCPUs (Intel Xeon).", "The learned potential PET-OMat, screening and relaxations of candidate slabs, 4 runs (at most 112 atoms): from 46 s (1 face) to 2.2 min (12 faces) on 16 vCPUs, summing to 4.6 min.", "r²SCAN relaxation in a fixed cell, 5 runs (cell with vacuum): from 39 s (24 atoms, 64 k-points, 5 steps) to 2.9 min (48 atoms, 32 k-points, 6 steps) on 16 vCPUs (AMD EPYC), summing to 8.1 min.", "r²SCAN single point, 7 runs: from 25 s (24 atoms, 121 k-points, cell with vacuum) to 2.1 min (48 atoms, 66 k-points, cell with vacuum) on 16 vCPUs (AMD EPYC), summing to 8.2 min.", "r²SCAN single point, 3 runs (6 atoms): from 40 s (1,815 k-points) to 3.7 min (2,178 k-points) on 4 vCPUs (Intel Xeon), summing to 7.5 min.", "Together these used 6.1 vCPU-hours.", "These runs were for 5 cuts of its faces together."]}}